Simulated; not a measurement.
{"step": "BF* → B* + F*", "covered_by": "B*, 26 in the cell, or 23.4 a nm²", "face": "Mo(321)", "about": "Part of a network of reactions for the thermal atomic layer deposition of Mo on itself. The slab was cut from the crystal at rev-vdW-DF2's lattice (a = 3.149 Å), and is 8.2 Å thick, with its lowest 45% of atoms held. It has narrow (110) terraces, between close-packed steps. In rev-vdW-DF2's tests of this slab with Cl, CO and an adatom, a finer k-mesh than the energies' moved an energy of adsorption by up to 0.02 eV (0.9%), a wider cell (where the site was the same) by 0.010 eV (0.5%), and more held layers by 0.007 eV (0.4%), where the percentages are of those energies' mean size.", "method": "Plane-wave PAW DFT in our DFT code. rev-vdW-DF2 made the structures and vibrations, from starts that learned potentials proposed, and r²SCAN+rVV10, optB88-vdW and RPBE are single points on those structures. optB88-vdW is close kin to rev-vdW-DF2, so their agreement shows little. RPBE has no dispersion, so it binds large fragments too weakly, to the slab and to each other. A star marks what is adsorbed. Energies are electronic, with no zero-point energy unless they say so. PET-MAD ran with D3 dispersion. The slab is Mo66, with its lowest 30 atoms held, in a cell of 1.11 nm² by 25 Å, with a dipole correction. Its k-mesh is 2×2 shifted for structures and 3×3 for energies, which are extrapolated from a Gaussian smearing of 0.2 eV. Each energy had a search for lower electronic states. rev-vdW-DF2's also tested for a magnet, and the other methods have spin only where it found one. In a bond or a structure the slab's atoms are marked (s) and the layer's (l), and z is from the slab's highest atom under the layer alone. Atoms count as bonded within 1.22 times the sum of their covalent radii plus 0.1 Å, and hollows of different stacking aren't told apart. Wavenumbers are with the slab held still, so by the reduced mass the stretch of a bond to one of its atoms is too low, by up to about half where that atom is much the lighter. The layer is held still too, so the stretch of a heavy atom's bond to one of its light atoms can be several times too low. The layer serves as the surface. Its atoms stay near their places in the lowest arrangement found in which all touch the slab, and none of the slab's moves by over about 1.8 Å. Each energy is taken against that layer alone. Whatever the equation names is added to the whole layer. Whether such a layer would form, or last at a process's temperature, isn't tested here. Each reactant and product is at its lowest found, in a cell of its own with the whole layer.", "the_layer_alone_in_rev-vdW-DF2": {"copies_by_their_bonds": {"B to 3 Mo": 17, "B to 4 Mo": 5, "B to 5 Mo": 3, "B to 2 Mo": 1}, "contacts_of_bonding_length_between_copies": {"B–B": 41}, "it_rebuilds_the_face": "It moves atoms of the slab by up to about 1.4 Å."}, "search": "The learned potential PET-MAD began 18 scans and 40 guesses with the bonds half made, and refined the lowest. DFT tried 2 of its lowest paths, and a lower one may exist. Moves between sites are taken to be faster than the step.", "known_errors": ["Against 15 barriers of small molecules on Ru, Rh, Ir and NiAl, derived from measurements (three are those of functionals that match molecular beams, one of them RPBE), the mean absolute error was 0.41 eV (46% of the mean size) in rev-vdW-DF2, 0.50 (55%) in r²SCAN+rVV10, 0.35 (39%) in optB88-vdW and 0.16 (18%) in RPBE. On average rev-vdW-DF2 put the 7 from the gas 0.56 eV (77%) too low, the 5 splittings on the surface 0.29 eV (31%) too low and the 3 recombinations 0.28 eV (22%) too high. In rev-vdW-DF2, 29 differences between them of over 0.2 eV (0.87 on average) were 58% off, and 86% had the right sign. So rev-vdW-DF2 missed our pass mark (0.2 eV and 25%, with differences under 50% off and 85% right in sign). RPBE met it. Trends between faces are barely tested. No measured case had a halogen, a precursor or a large ligand, or was on Mo or a silicide.", "That check is of clean faces. Among spectators only two values were checked, water's binding among O on Ru and CO's barrier to burning among O on Rh (with 0.44 of a layer, against the measured 0.5), and the mean absolute error was 0.18 eV (20% of the mean size) in rev-vdW-DF2, 0.33 (37%) in r²SCAN+rVV10, 0.18 (21%) in optB88-vdW and 0.27 (30%) in RPBE. These are too few for a pass.", "A lower arrangement may exist. A fragment that is no step's reactant has seldom had such a start.", "Of 161 random states and tops on covered faces, a search twice as long from another seed found one lower by over 0.1 eV for 29 (18%), by 1.12 eV at most, and only a higher one for 25. It found one for 1 of the 2 that had none.", "In 14 random cases with no spin in the narrower cells, VASP's r²SCAN+rVV10 gave the saddles' heights over their two ends within 0.008 eV of this program's on average (1.0% of their mean size), and 0.04 eV at worst."], "outcome": "The top is a saddle that was converged on DFT's forces, with a negative curvature along its mode. DFT relaxations from its two sides gave the structures before and after it. Those could stop at 0.05 eV/Å, so either may be a shelf and no true minimum.", "top_above_the_reactants_eV": {"covered": {"rev-vdW-DF2": 1.09, "r²SCAN+rVV10": 1.19, "optB88-vdW": 1.07, "RPBE": 1.14, "range": "0.12 eV, 11% of their mean size (0.12 eV without RPBE)"}, "clean": {"rev-vdW-DF2": 0.63, "r²SCAN+rVV10": 0.58, "optB88-vdW": 0.63, "RPBE": 0.69}}, "top_above_the_products_eV": {"covered": {"rev-vdW-DF2": 0.58, "r²SCAN+rVV10": 0.58, "optB88-vdW": 0.68, "RPBE": 0.58, "range": "0.10 eV, 17% of their mean size (0.10 eV without RPBE)"}, "clean": {"rev-vdW-DF2": 1.1, "r²SCAN+rVV10": 1.23, "optB88-vdW": 1.11, "RPBE": 1.13}}, "reaction_energy_eV": {"covered": {"rev-vdW-DF2": 0.52, "r²SCAN+rVV10": 0.61, "optB88-vdW": 0.39, "RPBE": 0.55, "range": "0.22 eV, 43% of their mean size (0.22 eV without RPBE)", "signs": "agree"}, "clean": {"rev-vdW-DF2": -0.46, "r²SCAN+rVV10": -0.65, "optB88-vdW": -0.48, "RPBE": -0.44}}, "rise_of_the_top_from_the_clean_face_eV": {"rev-vdW-DF2": 0.73, "r²SCAN+rVV10": 0.96, "optB88-vdW": 0.73, "RPBE": 0.78, "range": "0.23 eV, 29% of their mean size (0.23 eV without RPBE)", "signs": "agree"}, "rates": {"about": "By transition-state theory, at kT/h over the highest in free energy of the top and the two sides, with no tunnelling, diffusion or count of equivalent paths. Where two fragments meet, a constant is per site, and is to be multiplied by both coverages. The adsorbate's atoms vibrate harmonically on a rigid slab, with imaginary modes and those under 50 cm⁻¹ raised to that, which understates the entropy of what is loosely bound. They leave out the layer's own vibrations and the entropy of its arrangements.", "°C": [200, 300, 400], "forward": {"rev-vdW-DF2_zero_point_change_to_the_top_eV": -0.03, "rev-vdW-DF2_prefactor_over_the_top_at_300_°C_per_s": "3.2e+12", "log10_rate_constant_per_s": {"rev-vdW-DF2": [1.1, 3.1, 4.5], "r²SCAN+rVV10": [0.1, 2.2, 3.8], "optB88-vdW": [1.3, 3.3, 4.7], "RPBE": [0.7, 2.7, 4.2], "range": [1.2, 1.1, 0.9], "range_without_RPBE": [1.2, 1.1, 0.9]}}, "backward": {"rev-vdW-DF2_zero_point_change_to_the_top_eV": -0.02, "rev-vdW-DF2_prefactor_over_the_top_at_300_°C_per_s": "4.1e+12", "log10_rate_constant_per_s": {"rev-vdW-DF2": [6.6, 7.7, 8.5], "r²SCAN+rVV10": [6.6, 7.7, 8.4], "optB88-vdW": [5.5, 6.8, 7.7], "RPBE": [6.6, 7.7, 8.4], "range": [1.1, 0.9, 0.8], "range_without_RPBE": [1.1, 0.9, 0.8]}}}, "in_rev-vdW-DF2": {"apart": {"BF*": "B to 4 B and 1 Mo", "B*": "B to 3 B and 2 Mo", "F*": "F to 1 B"}, "along_the_path": {"before": {"eV_against_the_top_on_the_structures_mesh": -0.95, "parting_B1–F2_Å": 1.36, "bonded": "B to 3 B and 2 Mo"}, "top": {"eV_against_the_top_on_the_structures_mesh": 0.0, "parting_B1–F2_Å": 1.91, "bonded": "B to 3 B and 2 Mo; F to 1 B"}, "after": {"eV_against_the_top_on_the_structures_mesh": -0.1, "parting_B1–F2_Å": 2.42, "bonded": "B to 3 B and 2 Mo; F to 1 B"}}, "at_the_top": {"bonds_to_the_slab_Å": {"B1–B(l)": [1.6, 1.7, 1.89], "B1–Mo(s)": [2.13, 2.27], "F2–B(l)": [1.47]}, "own_bonds_Å": {"B1–F2": 1.91}, "bader_charge_e": -0.97, "bader_charges_e": {"B1": -0.18, "F2": -0.79}, "work_function_eV": {"the_layer_alone": 5.29, "with_it": 5.34}, "wavenumbers_cm-1": "57i 194 452 541 618 798", "structure_Å": "B1 0.00 0.00 1.25; F2 1.11 1.08 2.37; Mo(s) -0.79 1.40 -0.35; Mo(s) 1.19 -0.66 -0.39; B(l) 1.35 1.29 0.93; B(l) -0.69 -1.49 0.79; B(l) -1.60 -0.06 1.20"}}, "notes": ["The equation's B* is a further atom on the whole layer, which is often bound more weakly than the layer's own, and its coverage isn't the layer's."], "notes_on_the_results": {"doubts": ["F* moves an atom of the slab or the layer by 0.9 Å, so it doesn't simply lie on the face as that was cut."]}, "run_times": ["a search for a fragment's layers with the learned potential PET-MAD (92 atoms): 2,033 s on 16 vCPUs (AMD EPYC).", "anneals by molecular dynamics, and relaxations with a learned potential, and not DFT (92 atoms): 114 s on one shared H100.", "relaxations with a learned potential, and not DFT (92 atoms): 2 s on one shared H100.", "rev-vdW-DF2 relaxation of a slab in our DFT code, 5 runs (92 atoms): 84 to 144 s each on 16 vCPUs (AMD EPYC).", "rev-vdW-DF2 single point on a slab in our DFT code, with a search for lower electronic states, 4 runs (92 to 94 atoms): 32 to 2,242 s each on 16 vCPUs (AMD EPYC, Intel Xeon).", "a search for a fragment's poses with the learned potential PET-MAD (94 atoms): 169 s on 16 vCPUs (AMD EPYC).", "a search for a step's saddles with the learned potential PET-MAD (94 atoms): 586 s on 16 vCPUs (Intel Xeon).", "rev-vdW-DF2 search for a saddle and its ends in our DFT code, with the learned potential PET-MAD choosing the steps (94 atoms): 783 s on 16 vCPUs (AMD EPYC).", "r²SCAN+rVV10 single point on a slab in our DFT code, with a search for lower electronic states, 2 runs (92 to 94 atoms): 187 to 341 s each on 16 vCPUs (AMD EPYC, Intel Xeon).", "optB88-vdW single point on a slab in our DFT code, with a search for lower electronic states, 2 runs (92 to 94 atoms): 109 to 284 s each on 16 vCPUs (Intel Xeon).", "RPBE single point on a slab in our DFT code, with a search for lower electronic states, 2 runs (92 to 94 atoms): 66 to 77 s each on 16 vCPUs (AMD EPYC, Intel Xeon).", "rev-vdW-DF2 force constants of an adsorbate by finite differences in our DFT code (94 atoms): 476 s on 16 vCPUs (Intel Xeon)."]}